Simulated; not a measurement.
{"what": "the Ru 3d XPS line, atom by atom", "series": ["the Ru 3d line in this stack, by the atom's bonds and depth, with typical atoms of the commonest and the most unlike bondings", "the Ru 3d line of Ru in each bonding at an interface, from that of the Ru electrode there, by the stack"], "stack": "amorphous SiO₂ between Ru(0001) electrodes with 1.1 more O per nm²", "model": "The clean cell has 185 atoms and an area of 95 Å², with sides of 9.8 and 9.8 Å. It repeats the electrode and the oxide with no vacuum, so it's a shorted capacitor with two interfaces, whose outer planes of metal are 21.1 Å apart. The electrode is 5 atomic planes of hcp Ru(0001). It has r²SCAN's lattice. The oxide has 1 O atom beyond its formula for each interface. The learned potential PET-MAD melted the oxide and cooled it over 19 ps to its bulk's density, with springs that kept the electrode whole, the silica fully bonded and the layers from mixing. r²SCAN took the lowest of 2 such stacks, tried 14 local disturbances on it (none of the last round lowered it by over 0.06 eV), and relaxed its atoms and period. A later switch of two bonds lowered it by 0.7 eV, and is included. It is one model, and a real interface has many structures. A barrier comes from a straight line through the oxide's inner potentials, extended towards the metal, though in a glass they can bend. ", "method": "XPS binding energies by ΔSCF in VASP 6.6.1, with plane waves to 420 eV and PAW potentials, in the meta-GGA r²SCAN, the meta-GGA LAK and the GGA PBEsol, each self-consistent. A binding energy is the total energy with one core electron taken from one atom, less the ground state's, with the atoms held. The valence electrons relax about the hole. The hole is spherical and has no spin, and the other core electrons are frozen, so there are no multiplets, spin–orbit splittings, satellites or widths. The structures were relaxed beforehand in our DFT code's r²SCAN. The runs have the one k-point (¼, ¼, 0), 0.2 eV of Gaussian smearing and no spin. The electron goes to the Fermi level, so the cell stays neutral. The hole's periodic images are removed by this study's own model of a Gaussian charge between grounded plates, with the oxide's calculated optical permittivity. The metal's electrons screen the hole, partly on its own atom, whose gain is counted in the bands within about 1 eV of the Fermi level. Holes are made only in the metal and within about 5.5 Å of it, since in so small a cell a further one and its images can pull the oxide's conduction band down to the Fermi level. The PAW files are O, Ru_sv and Si_GW. Where mixing didn't settle, a run went on by direct minimisation, and any error from FEXCP is that first try's.", "known_errors": "Against measurements, this study's HSE06 values (r²SCAN's at metals) were off on average by 0.32 eV (28.4%) in 55 shifts of atoms at interfaces or defects (with the right sign in 50 of the 51 of 0.3 eV or more), 0.33 eV (12.1%) in 16 shifts between layers (with the right sign in 16 of the 16 of 0.3 eV or more) and 0.42 eV (42% of a typical shift of 1 eV) in 38 lines counted from another element's or from a metal's Fermi level. Our marks are 25% with nine right signs in ten for each of the first two groups, and 0.5 eV for the third. By those, the first misses. Without GeO₂'s values, whose miss led us to change Ge's PAW file, the first group was 0.29 eV (26.6%) off, and the first misses. 49 more measured values have no calculated one. A measured peak's assignment to a bonding is itself often inferred, and some were measured on another shell, as Ga's and Ge's 3d. As a test of the frozen core, HSE06's shifts between gas molecules were set against all-electron ΔSCF in PySCF: Ru 3d was, in one shift, 0.19 eV (3%) too large. The oxide's binding energies include this model's interface dipole, and are probably too high: against 18 measurements, such stacks' barriers for electrons in our DFT code's HSE06 were 0.8 eV off on average (25%) with oxidised interfaces and 1.3 eV (42%) with stoichiometric ones, mostly too low. In r²SCAN, in two stacks on Ru, a 4 × 4 mesh of k-points lowered the metal's line by 0.12 to 0.13 eV, which can be most of a metal atom's shift, and six of the oxide's by up to 0.06 eV (6% of a shift of 1 eV). In four stacks, twice the area moved eight of the oxide's lines by −0.07 to +0.12 eV. It raised most those whose hole draws part of an electron into the oxide, as happens where the barrier is low. ", "conventions": "A shift is positive where the binding energy is higher, and counts from a layer's mean line in the clean stack: Ru 3d from that of the electrode. A mean line is that of the layer's regular inner atoms, with their mean initial state and the mean screening of up to three of them. In the oxide they are those 3 to 5.5 Å from the metal, which screens them more than it would a thick film, and so unevenly that this zero is uncertain by a few tenths of an eV. A shift's initial-state part is that of the core's Kohn–Sham level in the ground state, and its final-state part is the rest, which comes from how the hole is screened. Each binding energy is calculated as a difference from the same line in a gas. A shift uses no measured value. Bader charges are our DFT code's, in r²SCAN, without the hole. Atoms keep their numbers in the clean stack. A depth counts from the plane that divides two layers, which an interface's own atoms can lie on either side of.", "mean_lines": [{"line": "Ru 3d", "layer": "electrode", "inner_atoms": 15, "of_which_a_hole_counts_in_the_mean": 1, "shift_eV": "the zero", "Ru 3d binding energy from the Fermi level, less that of gaseous RuO₄ from the vacuum, eV": {"r²SCAN": -15.12, "LAK": -15.22, "PBEsol": -14.59}, "standard_deviation_of_their_initial_state_shifts_in_PBEsol_eV": 0.02}], "atoms_with_a_hole": [{"atom": "Ru72", "place": "in the electrode's outer plane at interface 1", "bonds_angstrom": {"Ru59": 2.547, "Ru55": 2.584, "Ru58": 2.592, "Ru73": 2.659, "Ru69": 2.687, "Ru61": 2.692, "Ru71": 2.694, "Ru75": 2.711, "Ru68": 2.748}, "bader_charge": -0.01, "Ru 3d shift, eV": {"r²SCAN": -0.46, "LAK": -0.47, "PBEsol": -0.42}, "parts_of_PBEsol's_shift_eV": {"initial_state": -0.27, "final_state": -0.15}, "Ru 3d binding energy from the Fermi level, less that of gaseous RuO₄ from the vacuum, eV": {"r²SCAN": -15.58, "LAK": -15.7, "PBEsol": -15.01}}, {"atom": "Ru8", "place": "in the electrode's outer plane at interface 2", "bonds_angstrom": {"O183": 2.275, "Ru24": 2.578, "Ru25": 2.594, "Ru21": 2.603, "Ru11": 2.63, "Ru12": 2.672, "Ru5": 2.72, "Ru7": 2.724, "Ru9": 2.758, "Ru4": 2.765}, "bader_charge": 0.15, "Ru 3d shift, eV": {"r²SCAN": -0.32, "LAK": -0.35, "PBEsol": -0.27}, "parts_of_PBEsol's_shift_eV": {"initial_state": -0.16, "final_state": -0.11}, "Ru 3d binding energy from the Fermi level, less that of gaseous RuO₄ from the vacuum, eV": {"r²SCAN": -15.45, "LAK": -15.57, "PBEsol": -14.86}}, {"atom": "Ru6", "place": "in the electrode's outer plane at interface 2", "bonds_angstrom": {"Si114": 2.342, "Ru22": 2.538, "Ru19": 2.575, "Ru23": 2.604, "Ru9": 2.648, "Ru5": 2.668, "Ru2": 2.696, "Ru10": 2.698, "Ru7": 2.709, "Ru3": 2.739}, "bader_charge": -0.26, "Ru 3d shift, eV": {"r²SCAN": -0.36, "LAK": -0.36, "PBEsol": -0.32}, "parts_of_PBEsol's_shift_eV": {"initial_state": -0.35, "final_state": 0.03}, "Ru 3d binding energy from the Fermi level, less that of gaseous RuO₄ from the vacuum, eV": {"r²SCAN": -15.48, "LAK": -15.58, "PBEsol": -14.91}}, {"atom": "Ru39", "place": "4.2 Å into the electrode from the electrode's outer plane at interface 2", "bonds_angstrom": {"Ru22": 2.635, "Ru56": 2.642, "Ru25": 2.643, "Ru26": 2.645, "Ru55": 2.645, "Ru52": 2.651, "Ru42": 2.695, "Ru38": 2.696, "Ru43": 2.705, "Ru40": 2.715, "Ru36": 2.716, "Ru35": 2.719}, "bader_charge": -0.01, "Ru 3d shift, eV": {"r²SCAN": 0.01, "LAK": 0.01, "PBEsol": 0.02}, "parts_of_PBEsol's_shift_eV": {"initial_state": 0.02, "final_state": 0.0}, "Ru 3d binding energy from the Fermi level, less that of gaseous RuO₄ from the vacuum, eV": {"r²SCAN": -15.11, "LAK": -15.21, "PBEsol": -14.57}}], "agreement_of_the_functionals_on_those_shifts": {"margin": 0.1, "all methods": {"on_each_atom's_sign": {"agree": 3, "disagree": 0, "too_close_to_tell": 1}, "on_each_pair's_order": {"agree": 4, "disagree": 0, "too_close_to_tell": 2}}, "LAK against r²SCAN": {"on_each_atom's_sign": {"agree": 3, "disagree": 0, "too_close_to_tell": 1}, "on_each_pair's_order": {"agree": 4, "disagree": 0, "too_close_to_tell": 2}, "mean_difference": -0.01, "mean_absolute_difference_as_percent_of_the_mean_size": 3.5, "mean_absolute_difference_in_changes_between_atoms_as_percent_of_their_mean_size": 6.9}, "PBEsol against r²SCAN": {"on_each_atom's_sign": {"agree": 3, "disagree": 0, "too_close_to_tell": 1}, "on_each_pair's_order": {"agree": 4, "disagree": 0, "too_close_to_tell": 2}, "mean_difference": 0.035, "mean_absolute_difference_as_percent_of_the_mean_size": 12.2, "mean_absolute_difference_in_changes_between_atoms_as_percent_of_their_mean_size": 8.3}}, "PBEsol's initial-state shifts of all the Ru atoms, with no hole": [{"layer": "electrode", "bonded_to": "nine Ru and one O", "atoms": 11, "mean_eV": -0.11, "range_eV": [-0.24, 0.09]}, {"layer": "electrode", "bonded_to": "nine Ru", "atoms": 18, "mean_eV": -0.28, "range_eV": [-0.33, -0.2]}, {"layer": "electrode", "bonded_to": "twelve Ru", "atoms": 45, "mean_eV": 0.1, "range_eV": [-0.03, 0.2]}, {"layer": "electrode", "bonded_to": "nine Ru and one Si", "atoms": 1, "mean_eV": -0.35}], "median minutes for one hole on 32 CPUs, with each functional starting from the last one's orbitals": {"PBEsol": 13.3, "r²SCAN": 6.0, "LAK": 16.6}, "run_times": ["single points of the ground state in VASP, in PBEsol, then r²SCAN, then LAK (185 atoms): 3,720 s on 32 vCPUs (AMD EPYC).", "single points with a core hole in VASP, in PBEsol, then r²SCAN, then LAK, 4 runs (185 atoms): 1,930 to 2,427 s each on 32 vCPUs (AMD EPYC, Intel Xeon)."]}